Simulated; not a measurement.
{"formula": "ZrMn10Si2", "space_group": "P2_1", "property": "relaxed structure and formation energy", "method": {"name": "r²SCAN", "program": "dft", "known_error": "On magnetic metals in our tests, it missed measured formation enthalpies by 0.08 eV per atom and volumes by 2% on average. Its competing phases and elements may have used any of our builds. Put on one zero, their energies agreed within 0.13 meV per atom in nine of ten, but about one magnetic run in fifty ended in another state."}, "notes": ["A learned potential took the relaxation's first steps, and DFT finished it. No distortion of lower symmetry was looked for, except any that an order of spins or orbitals brings, so the crystal may be unstable against one.", "The hull is built from a list of measured and predicted phases of these elements, in the same method. Most of those were relaxed by a learned potential and then loosely by DFT, which in a few left the potential's cell as it was.", "In our tests the cohesive energies of 22 transition metals missed by 0.4 eV per atom on average, and a compound carries its elements' errors in proportion.", "The states at the Fermi level are averaged over about 0.1 eV.", "A label such as Mn1 counts that element's sites, in the structure's order.", "The formation energy is relative to ω-Zr (lower in r²SCAN than its usual form), antiferromagnetic δ-Mn (lower in r²SCAN than its usual form) and diamond Si.", "Our list of phases has no other structure of this formula, so none was compared.", "A non-collinear magnetic order, of which none was calculated, may be lower.", "r²SCAN can give a metal moments that are too large, or that the real one lacks, and can choose the wrong order.", "r²SCAN's large moments on Mn made several metals' volumes over 5% too large in our tests."], "structure": {"cell": {"a": 6.52, "b": 8.492, "c": 6.6, "beta": 98.1}, "sites": [["Zr", "2a", 0.1287, 0, 0.375], ["Mn", "2a", 0.1184, 0.9715, 0.8855], ["Mn", "2a", 0.156, 0.3405, 0.3464], ["Mn", "2a", 0.1584, 0.6475, 0.3424], ["Mn", "2a", 0.218, 0.2186, 0.7228], ["Mn", "2a", 0.2259, 0.7288, 0.7149], ["Mn", "2a", 0.2503, 0.4774, 0.976], ["Mn", "2a", 0.381, 0.8129, 0.1112], ["Mn", "2a", 0.3842, 0.4735, 0.6294], ["Mn", "2a", 0.3891, 0.1658, 0.1056], ["Mn", "2a", 0.4791, 0.9754, 0.7285], ["Si", "2a", 0.0018, 0.7104, 0.9806], ["Si", "2a", 0.4862, 0.2161, 0.4965]], "relaxed_in": "r²SCAN", "before_relaxation": {"source": "a calculated one from the Alexandria database", "space_group": "Cmcm", "cell": {"a": 8.168, "b": 9.495, "c": 8.032}, "sites": [["Zr", "4c", 0, 0.1282, 0.25], ["Mn", "8e", 0.2147, 0, 0], ["Mn", "8f", 0, 0.1719, 0.6048], ["Mn", "8f", 0, 0.3929, 0.0666], ["Mn", "8g", 0.1352, 0.6118, 0.25], ["Mn", "8g", 0.248, 0.8792, 0.25], ["Si", "8d", 0.25, 0.25, 0]]}}, "values": {"formation_energy_eV_per_atom": -0.186, "energy_above_hull_meV_per_atom": 78, "cohesive_energy_eV_per_atom": 3.83, "band_gap_eV": 0.0, "states_at_fermi_level_per_eV_per_atom": 0.62, "unenhanced_sommerfeld_coefficient_mJ_per_K2_per_mol_of_atoms": 1.47, "density_g_per_cm3": 6.4, "volume_Å3_per_atom": 13.91, "magnetic_order": "ferrimagnetic", "kind_of_order_is_decided_in_this_method": true, "net_moment_μB_per_formula_unit": 1.11, "dimensions_of_bonding": 3, "is_polar": true, "nearest_neighbours_Å": {"Mn–Si": 2.39, "Mn–Mn": 2.44, "Zr–Mn": 2.9}, "neighbours": {"Zr": "16 Mn at 2.90 to 3.39 Å and 2 Si at 2.98 and 2.99 Å", "Mn1, Mn3 and Mn8": "2 Si at 2.39 to 2.52 Å, 8 Mn at 2.45 to 2.95 Å and 2 Zr at 3.01 to 3.39 Å", "Mn2": "8 Mn at 2.45 to 2.85 Å, 2 Si at 2.48 and 2.51 Å and 2 Zr at 2.90 and 3.10 Å", "Mn4 and Mn5": "2 Si at 2.44 to 2.58 Å, 8 Mn at 2.48 to 2.81 Å and 2 Zr at 2.95 to 3.29 Å [distorted icosahedron]", "Mn6, Mn7, Mn9 and Mn10": "11 Mn at 2.44 to 3.15 Å, 2 Si at 2.56 to 2.84 Å and 1 Zr at 2.98 to 3.15 Å", "Si1 and Si2": "10 Mn at 2.39 to 2.84 Å and 1 Zr at 2.98 to 2.99 Å"}, "lowest_mixture_of_other_formulas": [{"formula": "Mn", "share_of_atoms": 0.462}, {"formula": "Mn3Si", "space_group": "I4/mmm", "share_of_atoms": 0.308, "formation_energy_eV_per_atom": -0.283, "structure_is_from": "our own calculations"}, {"formula": "ZrMnSi", "space_group": "Pnma", "share_of_atoms": 0.231, "formation_energy_eV_per_atom": -0.768, "structure_is_from": "the Materials Project"}], "energy_above_that_mixture_meV_per_atom": 78}, "notes_on_the_results": {"notes": ["The crystal's relaxation began in space group Cmcm with 26 atoms in the primitive cell, and didn't keep that symmetry."]}, "run_times": {"relaxation_and_ground_state": ["The learned potential PET-OMat, first guess at the structure, which DFT may not use (26 atoms): 12 s on 4 vCPUs (AMD EPYC).", "r²SCAN single point, with its SCF unconverged (26 atoms, 32 k-points, spin-polarised): 7.4 min on 4 vCPUs (Intel Xeon).", "r²SCAN single point, 2 runs (26 atoms, spin-polarised): 1.7 min (128 k-points, light settings) and 6.5 min (32 k-points) on 16 vCPUs (Intel Xeon).", "r²SCAN relaxation, 10 runs (26 atoms, spin-polarised): from 54 s (108 k-points, 3 steps) to 5.5 min (108 k-points, 8 steps) on 16 vCPUs (Intel Xeon), summing to 25 min.", "r²SCAN single point, 103 runs (spin-polarised): from 20 s to 3.2 min (both of those: 26 atoms, 128 k-points, light settings) on 16 vCPUs, summing to 2.0 h.", "r²SCAN single point with band energies (26 atoms, 256 k-points, bands at 206 k-points, spin-polarised): 5.8 min on 16 vCPUs (Intel Xeon).", "Together these used 43 vCPU-hours."]}}